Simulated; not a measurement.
{"formula": "La2Y2Rh3", "space_group": "I2_13", "property": "plasma frequency and Fermi velocity", "method": {"name": "r²SCAN", "program": "The DFT code and BoltzTraP2 26.3.1", "known_error": "In our tests on 28 metals, its plasma frequencies missed the measured ones by 13% in the median and were mostly too high, most of all in the magnets Fe and FeSn, at 1.7 and 2.6 times the measured."}, "notes": ["BoltzTraP2 interpolated the bands from 98 irreducible k-points. The sums over the Fermi surface are at 300 K, without spin–orbit coupling. The plasma frequency is Drude's, unscreened. All electrons are taken to have one mean free path λ, which isn't calculated. Correlations that make electrons heavier are left out."], "values": {"plasma_frequency_eV": 2.38, "rms_fermi_velocity_1e5_m_per_s": 3.08, "resistivity_times_mean_free_path_1e-16_ohm_m2": 28.0}, "structure": {"cell": {"a": 8.796}, "sites": [["La", "8a", 0.0572, 0.0572, 0.0572], ["Y", "8a", 0.303, 0.303, 0.303], ["Rh", "12b", 0.419, 0, 0.25]], "relaxed_in": "r²SCAN", "starting_structure": "a calculated one from the Alexandria database"}, "ground_state": {"method": "r²SCAN", "program": "dft", "energy_above_hull_meV_per_atom": 10, "magnetic_order": "none"}, "notes_on_the_results": {"notes": ["On their own k-mesh, these sums have 0.55 states per eV and atom at the Fermi level."]}, "run_times": {"this_property": ["r²SCAN single point with band energies (14 atoms, 5×5×5 k-mesh, bands at 18 k-points): 31 s on 4 vCPUs (AMD EPYC).", "r²SCAN single point with band energies, 4 runs (14 atoms, 5×5×5 k-mesh): from 15 s (bands at 45 k-points) to 50 s (bands at 320 k-points) on 16 vCPUs (AMD EPYC), summing to 2.3 min.", "BoltzTraP2, band interpolation and Boltzmann transport, 3 runs (14 atoms): from 2 s (5 bands, 18 irreducible k-points) to 3 s (6 bands, 98 irreducible k-points) on 4 vCPUs (Intel Xeon), summing to 7 s.", "Together these used 39 vCPU-minutes."]}}